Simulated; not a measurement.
{"formula": "YScGa3", "space_group": "Cmcm", "property": "Bader charges", "method": {"name": "r²SCAN, with Bader's analysis of the density", "program": "our DFT code", "known_error": "In our tests on over 100 crystals, our DFT code's and VASP's mean charges of an element differed by 0.01 e in the median, and by about 0.3 e at most, in perchlorates, where our DFT code's match a calculation with all the electrons."}, "notes": ["Sites are numbered by element in the order of the structure's list, and are given only where an element's atoms differ by 0.05 e or more.", "A Bader charge is not an oxidation state: in a salt it's usually smaller, and in an alloy it also counts how the atoms share the space.", "Our own script averages the atoms' charges, and gives any maximum of the density on a bond between two like atoms of a non-metal or metalloid to those atoms.", "Electrons between the atoms, as in an electride, count as an atom's unless the density has a maximum there."], "structure": {"cell": {"a": 4.095, "b": 24.721, "c": 4.06}, "sites": [["Y", "4c", 0, 0.0753, 0.25], ["Sc", "4c", 0, 0.7958, 0.25], ["Ga", "4c", 0, 0.3767, 0.25], ["Ga", "4c", 0, 0.4749, 0.25], ["Ga", "4c", 0, 0.6814, 0.25]], "relaxed_in": "r²SCAN", "starting_structure": "a calculated one from the Alexandria database"}, "values": {"mean_charges_e": {"Y": 1.64, "Sc": 1.51, "Ga": -1.05}, "charges_of_unlike_sites_e": {"Ga1": -1.02, "Ga2": -0.81, "Ga3": -1.33}, "mean_basin_volumes_Å3": {"Y": 16.7, "Sc": 13.0, "Ga": 24.3}}, "ground_state": {"method": "r²SCAN", "program": "our DFT code", "energy_above_hull_meV_per_atom": 9, "magnetic_order": "none"}, "run_times": {"this_property": ["Our DFT code, r²SCAN single point with Bader charges (10 atoms, 432 k-points): 42 s on 4 vCPUs (AMD EPYC)."]}}